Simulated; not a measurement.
{"formula": "K3CuSn4", "space_group": "Pmmn", "property": "relaxed structure and formation energy", "method": {"name": "r²SCAN", "program": "dft", "known_error": "On alloys and other crystals with few anions or none in our tests, it missed measured formation enthalpies by 0.05 eV per atom and volumes by 1.5% on average. Its competing phases and elements may have used any of our builds. Put on one zero, their energies agreed within 0.13 meV per atom in nine of ten, but about one magnetic run in fifty ended in another state."}, "notes": ["A learned potential took the relaxation's first steps, and DFT finished it. No distortion of lower symmetry was looked for, except any that an order of spins or orbitals brings, so the crystal may be unstable against one.", "The values with spin–orbit coupling rest on a further run, with no atom moved. All the others leave it out.", "The hull is built from a list of measured and predicted phases of these elements, in the same method. Most of those were relaxed by a learned potential and then loosely by DFT, which in a few left the potential's cell as it was.", "In our tests the cohesive energies of 22 transition metals missed by 0.4 eV per atom on average, and a compound carries its elements' errors in proportion.", "A label such as K1 counts that element's sites, in the structure's order.", "The formation energy is relative to bcc K, fcc Cu and grey Sn.", "Our list of phases has no other structure of this formula, so none was compared.", "In an intermetallic compound, boride, carbide or silicide of a transition metal, the gap in r²SCAN can be too wide as well as too narrow."], "caution": "Some of these results are doubtful; see the notes after them.", "values": {"formation_energy_eV_per_atom": -0.283, "energy_above_hull_meV_per_atom": 2, "cohesive_energy_eV_per_atom": 2.72, "band_gap_eV": 0.63, "gap_is_direct": false, "least_direct_gap_eV": 0.79, "density_g_per_cm3": 3.84, "volume_Å3_per_atom": 35.43, "magnetic_order": "none", "formation_energy_with_spin_orbit_eV_per_atom": -0.283, "band_gap_with_spin_orbit_eV": 0.64, "least_direct_gap_with_spin_orbit_eV": 0.79, "dimensions_of_bonding": 3, "is_polar": false, "nearest_neighbours_Å": {"Cu–Sn": 2.66, "K–Cu": 3.4}, "neighbours": {"K1": "2 Cu at 3.63 Å, 8 Sn (2 at 3.64, 2 at 3.86 and 4 at 4.05 Å) and 2 K at 3.94 Å", "K2": "1 Cu at 3.40 Å, 8 Sn at 3.59 to 4.02 Å and 3 K (1 at 3.94 and 2 at 4.08 Å)", "Cu": "4 Sn at 2.66 Å and 4 K (2 at 3.40 and 2 at 3.63 Å)", "Sn1": "1 Cu at 2.66 Å, 3 Sn (2 at 2.94 and 1 at 3.04 Å) and 6 K at 3.59 to 4.05 Å", "Sn2": "1 Cu at 2.66 Å, 3 Sn (2 at 2.94 and 1 at 3.06 Å) and 6 K at 3.64 to 3.86 Å"}, "lowest_mixture_of_other_formulas": [{"formula": "KSn", "space_group": "I4_1/acd", "share_of_atoms": 0.671, "formation_energy_eV_per_atom": -0.374, "structure_is_from": "the Materials Project"}, {"formula": "K6Sn25", "space_group": "P4_332", "share_of_atoms": 0.204, "formation_energy_eV_per_atom": -0.169, "structure_is_from": "the Materials Project"}, {"formula": "Cu", "share_of_atoms": 0.125}], "energy_above_that_mixture_meV_per_atom": 2}, "structure": {"origin_choice": 2, "cell": {"a": 7.041, "b": 12.676, "c": 6.352}, "sites": [["K", "2a", 0.25, 0.25, 0.0506], ["K", "4e", 0.25, 0.0074, 0.6617], ["Cu", "2b", 0.25, 0.75, 0.8124], ["Sn", "4e", 0.25, 0.6302, 0.1555], ["Sn", "4f", 0.5325, 0.25, 0.5301]], "relaxed_in": "r²SCAN", "before_relaxation": {"source": "a calculated one from the Alexandria database", "space_group": "Pmmn", "origin_choice": 2, "cell": {"a": 6.932, "b": 12.96, "c": 6.435}, "sites": [["K", "2a", 0.25, 0.25, 0.0452], ["K", "4e", 0.25, 0.0041, 0.6675], ["Cu", "2b", 0.25, 0.75, 0.8136], ["Sn", "4e", 0.25, 0.6316, 0.1599], ["Sn", "4f", 0.5225, 0.25, 0.5283]]}}, "notes_on_the_results": {"notes": ["With a gap as narrow as this crystal's, r²SCAN can put the wrong valley lowest, as it does in Ge.", "The relaxed crystal is itself among the listed phases, one built by analogy with a form of K₃AuSn₄.", "No moments survive from a start with parallel spins.", "The band gap is indirect, from the zone-boundary point k = (0.5, 0.5, 0.5) to the zone-boundary point k = (0.5, 0.5, 0). The least direct gap lies at the zone-boundary point k = (0.5, 0.5, 0). Here k is in the reciprocal axes of the conventional cell."]}, "run_times": {"relaxation_and_ground_state": ["The learned potential PET-MAD, first guess at the structure, which DFT may not use (16 atoms): 26 s on 4 vCPUs (AMD EPYC).", "r²SCAN single point, 3 runs (16 atoms): from 26 s (24 k-points) to 50 s (96 k-points) on 4 vCPUs (Intel Xeon), summing to 1.9 min.", "r²SCAN relaxation, 2 runs (16 atoms): 16 s (72 k-points, 2 steps) and 18 s (36 k-points, 6 steps) on 16 vCPUs (Intel Xeon).", "r²SCAN single point with band energies, 2 runs (16 atoms, 48 k-points): 14 s (bands at 27 k-points) and 23 s (bands at 71 k-points) on 16 vCPUs (Intel Xeon).", "r²SCAN+SOC single point with band energies (16 atoms, 24 k-points, bands at 10 k-points): 32 s on 16 vCPUs (Intel Xeon).", "Together these used 37 vCPU-minutes."]}}